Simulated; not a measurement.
{"formula": "Ba3SeS2", "space_group": "Immm", "property": "Seebeck coefficient against doping and temperature", "of": {"carriers": "holes"}, "method": {"name": "Boltzmann equation at a constant relaxation time, on r²SCAN's bands with spin–orbit coupling and without rVV10", "program": "The DFT code and BoltzTraP2 26.3.1", "known_error": "In our only tests with gaps over 1 eV in r²SCAN, on three oxides and TiCoSb, whose gaps reach 2.2 eV, it fell short of all 14 measured coefficients, typically by a third."}, "notes": ["BoltzTraP2 interpolated the bands from 349 k-points that symmetry leaves distinct, and misses further points near the edges by about 1 meV.", "Each mass is that of one parabolic band with as many holes and the same conductivity or Seebeck coefficient.", "The values without an axis are for grains of all orientations side by side.", "While one sign of carrier conducts, the coefficient depends on how the relaxation time changes with energy, and not on its length. The second set of values has scattering in proportion to the density of states, which in doped crystals missed measurements by more, nearly always falling short, and sometimes had the wrong sign.", "Doping only moves the Fermi level in the static crystal's bands, which is crude at 10²¹ per cm³. Phonon drag and polarons are left out, and whether the crystal can be so doped or so heated isn't calculated.", "The remaining notes are on the crystal's structure and ground state.", "The gap in r²SCAN+rVV10 is typically 20 to 30% too narrow, by our tests."], "caution": "Some of these results are doubtful; see the notes after them.", "structure": {"cell": {"a": 4.568, "b": 6.471, "c": 13.714}, "sites": [["Ba", "2a", 0, 0, 0], ["Ba", "4i", 0, 0, 0.328], ["Se", "2d", 0.5, 0, 0.5], ["S", "4j", 0.5, 0, 0.166]], "relaxed_in": "r²SCAN+rVV10", "starting_structure": "a calculated one from the Alexandria database"}, "values": {"net_doping_per_cm3": [1e+18, 1e+19, 1e+20, 1e+21], "seebeck_coefficient_microvolt_per_K": {"300 K": [595, 399, 224, 97], "600 K": [723, 525, 331, 154], "900 K": [779, 581, 384, 195]}, "seebeck_coefficient_with_scattering_by_density_of_states_microvolt_per_K": {"300 K": [467, 275, 114, 42], "600 K": [609, 411, 223, 83], "900 K": [687, 489, 294, 124]}, "seebeck_coefficient_by_axis_microvolt_per_K": {"a": {"300 K": [579, 384, 211, 97], "600 K": [720, 522, 329, 160], "900 K": [782, 584, 387, 201]}, "b": {"300 K": [611, 416, 241, 101], "600 K": [734, 536, 340, 157], "900 K": [784, 586, 388, 197]}, "c": {"300 K": [586, 390, 211, 88], "600 K": [707, 509, 315, 142], "900 K": [765, 567, 370, 183]}}, "conductivity_over_relaxation_time_1e18_per_ohm_m_s": {"300 K": [0.028, 0.28, 2.8, 24], "600 K": [0.023, 0.23, 2.3, 20], "900 K": [0.019, 0.19, 1.9, 17]}, "conductivity_over_relaxation_time_by_axis_1e18_per_ohm_m_s": {"a": {"300 K": [0.026, 0.26, 2.4, 18], "600 K": [0.02, 0.2, 1.9, 17], "900 K": [0.016, 0.16, 1.6, 15]}, "b": {"300 K": [0.036, 0.36, 3.7, 37], "600 K": [0.034, 0.34, 3.4, 31], "900 K": [0.029, 0.29, 2.8, 26]}, "c": {"300 K": [0.023, 0.23, 2.2, 16], "600 K": [0.017, 0.17, 1.6, 14], "900 K": [0.013, 0.13, 1.3, 11]}}, "fermi_level_below_the_valence_band_top_eV": {"300 K": [-0.1, -0.03, 0.04, 0.14], "600 K": [-0.28, -0.16, -0.04, 0.11], "900 K": [-0.49, -0.31, -0.13, 0.07]}, "conductivity_mass_in_electron_masses": {"300 K": [1.0, 1.0, 1.0, 1.2], "600 K": [1.2, 1.2, 1.2, 1.4], "900 K": [1.5, 1.5, 1.5, 1.6]}, "seebeck_mass_in_electron_masses": {"300 K": [2.2, 2.2, 2.5, 3.5], "600 K": [3.0, 3.0, 3.0, 3.2], "900 K": [3.1, 3.1, 3.1, 3.1]}, "highest_power_factor_over_relaxation_time_1e10_W_per_m_K2_s": {"300 K": 24, "600 K": 49, "900 K": 66}, "doping_at_that_power_factor_per_cm3": {"300 K": 7e+20, "600 K": 9e+20, "900 K": 1e+21}, "seebeck_coefficient_at_that_power_factor_microvolt_per_K": {"300 K": 118, "600 K": 160, "900 K": 195}, "gap_of_these_bands_eV": 2.36}, "ground_state": {"method": "r²SCAN+rVV10", "program": "dft", "energy_above_hull_meV_per_atom": 6, "magnetic_order": "none"}, "notes_on_the_results": {"notes": ["The bands have a gap of 2.36 eV, against a gap of 2.45 eV without spin–orbit coupling.", "Within 0.3 eV of their top, the valence bands have maxima at Γ (one valley), at Γ (one valley, 0.03 eV lower), at a point near k = (0.33, 0, 1) (2 valleys, 0.09 eV lower), at the zone-boundary point k = (0, 0, 1) (one valley, 0.13 eV lower) and further off at other points. Here k is in the reciprocal axes of the conventional cell. Valleys with a barrier of under 15 meV between them count as one.", "The highest power factor is sought among the dopings of 10¹⁷ to 10²¹ per cm³ that give the coefficient the carriers' own sign, and leave the Fermi level within 0.5 eV of the gap. At 900 K it is still rising at one of those limits."]}, "run_times": {"this_property": ["r²SCAN single point, 2 runs (6 atoms): 6 s (48 k-points) and 7 s (192 k-points) on 4 vCPUs (AMD EPYC).", "r²SCAN single point with band energies, 3 runs (6 atoms, 48 k-points): from 8 s (bands at 21 k-points) to 14 s (bands at 78 k-points) on 4 vCPUs (AMD EPYC), summing to 34 s.", "r²SCAN+SOC single point with band energies, 3 runs (6 atoms, 48 k-points): from 14 s (bands at 42 k-points) to 32 s (bands at 196 k-points) on 16 vCPUs (Intel Xeon), summing to 78 s.", "BoltzTraP2, band interpolation and Boltzmann transport (6 atoms, 11 bands, 349 irreducible k-points): 8 s on 4 vCPUs (AMD EPYC).", "BoltzTraP2, band interpolation and search for valleys (6 atoms, 11 bands, 349 irreducible k-points): 4 s on 4 vCPUs (AMD EPYC).", "Together these used 25 vCPU-minutes."]}}